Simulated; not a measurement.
{"formula": "Zr2TaZn", "space_group": "Pmmm", "property": "orbital make-up of the electronic states", "method": {"name": "r²SCAN, with Löwdin's projections of the states", "program": "our DFT code", "known_error": "In our tests on 61 crystals, our DFT code and VASP agreed within 0.05 eV on a centre and 1 point on a share nine times in ten, but another choice of orbitals often changes a share by 10 to 60% of itself, and typically moves a centre by 0.1 eV, or by 0.3 for an early metal's d and 0.7 for a metal's p."}, "notes": ["Our DFT code projects the states on free atoms' orbitals, made orthogonal by Löwdin's method, and our own script averages over energy, so counts and shares are approximate.", "A shell's centre is the mean energy of the middle 80% of its filled states, over all its element's atoms, and its marks are the means around their 10% and 90% points. Its count includes its share of the bonds, so a formally empty shell has one too.", "In our tests against measurement (in arXiv:1505.05245 and arXiv:2007.11150), r²SCAN put the d states of Zn and Cd 1.6 to 3.2 eV too high.", "Energies are from the Fermi level, and states are counted down to −17 eV. A shell may have gaps between its marks, so its centre is a mean and needn't be a level. Weight in a distant band can pull a mark far out, and the centre too.", "Densities of states are of both spins, and are converged to about 5%, except beside narrow peaks and in dips. Those at the Fermi level are averaged over about 0.1 eV, so beside a steep edge they take in its tail.", "The rest of the states lies in shells that aren't named, such as most elements' outer s, or in no orbital, as between the atoms. Most metals' empty p shells aren't projected on, so their neighbours' counts and shares take in part of that weight.", "These states are calculated without spin–orbit coupling, which would split Ta 5d."], "values": {"filled_shells": {"Zr 4d": {"electrons_per_atom": 3.3, "centre_eV": -1.57, "lower_mark_eV": -3.9, "upper_mark_eV": -0.3}, "Ta 5d": {"electrons_per_atom": 4.0, "centre_eV": -1.44, "lower_mark_eV": -3.0, "upper_mark_eV": -0.4}, "Zn 3d": {"electrons_per_atom": 9.9, "centre_eV": -7.14, "lower_mark_eV": -7.3, "upper_mark_eV": -7.0}}, "states_at_the_fermi_level_per_eV_per_atom": 0.85, "mean_states_per_eV_per_atom_in_ranges_from_the_fermi_level": {"−1.5 to 0 eV": 1.14, "−0.3 to 0 eV": 0.98, "0 to 0.3 eV": 0.78, "0 to 1.5 eV": 0.69}, "shares_at_the_fermi_level_percent": {"Zr 4d": 50, "Ta 5d": 26, "the rest": 24}, "states_at_the_fermi_level_per_eV_per_atom_of_its_element": {"Zr 4d": 0.85, "Ta 5d": 0.89, "Zn 3d": 0.014}}, "structure": {"cell": {"a": 3.121, "b": 3.729, "c": 6.692}, "sites": [["Zr", "2q", 0, 0, 0.2564], ["Ta", "1f", 0.5, 0.5, 0], ["Zn", "1h", 0.5, 0.5, 0.5]], "relaxed_in": "r²SCAN", "starting_structure": "a calculated one from the Alexandria database"}, "ground_state": {"method": "r²SCAN", "program": "our DFT code", "energy_above_hull_meV_per_atom": 81, "magnetic_order": "none"}, "notes_on_the_results": {"notes": ["Within 1.5 eV of the Fermi level the density of states, per eV and atom and averaged over about 0.1 eV, is highest (1.35) at −0.75 eV. It stays above half of that from −1.83 to +0.38 eV, which reaches beyond those 1.5 eV. Within 1.5 eV of the Fermi level it is lowest (0.59) at +0.55 eV."]}, "run_times": {"this_property": ["Our DFT code, r²SCAN single point with density of states (4 atoms, 660 k-points, 3,780-point k-mesh for the density of states): 57 s on 4 vCPUs (Intel Xeon)."]}}